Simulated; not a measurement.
{"formula": "EuCoGe3", "space_group": "I4mm", "property": "plasma frequency and Fermi velocity", "method": {"name": "r²SCAN", "program": "The DFT code and BoltzTraP2 26.3.1", "known_error": "In our tests on 28 metals, its plasma frequencies missed the measured ones by 13% in the median and were mostly too high, most of all in the magnets Fe and FeSn, at 1.7 and 2.6 times the measured."}, "notes": ["BoltzTraP2 interpolated the bands from 845 irreducible k-points. The sums over the Fermi surface are at 300 K, without spin–orbit coupling, averaged over magnetic domains. The plasma frequency is Drude's, unscreened. All electrons are taken to have one mean free path λ, which isn't calculated. Correlations that make electrons heavier are left out.", "These are the figures of the magnetic order that is given, and can change much with that order.", "The remaining notes are on the crystal's structure and ground state.", "r²SCAN puts Eu's filled 4f levels too high, which narrows the gap of a compound of divalent Eu or closes it, and its volume can be 5% too small. It also binds trivalent Eu too weakly, by about 0.6 eV for each Eu atom beyond its usual error, in our test against measurement.", "r²SCAN can choose the wrong magnetic order in a metal."], "values": {"plasma_frequency_eV": 2.9, "rms_fermi_velocity_1e5_m_per_s": 3.43, "resistivity_times_mean_free_path_1e-16_ohm_m2": 21.0, "lowest_plasma_frequency_eV": 2.7, "highest_plasma_frequency_eV": 3.27, "resistivity_times_mean_free_path_along_best_axis_1e-16_ohm_m2": 16.6, "resistivity_times_mean_free_path_along_worst_axis_1e-16_ohm_m2": 24.2}, "structure": {"cell": {"a": 4.288, "c": 9.834}, "sites": [["Eu", "2a", 0, 0, 0], ["Co", "2a", 0, 0, 0.339], ["Ge", "2a", 0, 0, 0.5691], ["Ge", "4b", 0, 0.5, 0.2457]], "relaxed_in": "r²SCAN", "starting_structure": "a calculated one from the Materials Project"}, "ground_state": {"method": "r²SCAN", "program": "dft", "energy_above_hull_meV_per_atom": 0, "magnetic_order": "antiferromagnetic"}, "notes_on_the_results": {"notes": ["The plasma frequency is 2.70 eV in the ab plane and 3.27 along c, with a root mean square of 2.90. On their own k-mesh, these sums have 0.50 states per eV and atom at the Fermi level.", "The resistivity times λ is 24.2 × 10⁻¹⁶ Ω m² in the ab plane and 16.6 along c, with a harmonic mean of 21.0."]}, "run_times": {"this_property": ["r²SCAN single point with band energies, 6 runs (10 atoms, 512 k-points, spin-polarised): from 35 s (bands at 134 k-points) to 74 s (bands at 423 k-points) on 16 vCPUs (AMD EPYC), summing to 5.8 min.", "BoltzTraP2, band interpolation and Boltzmann transport, 3 runs (10 atoms, 24 bands): from 7 s (134 irreducible k-points) to 10 s (845 irreducible k-points) on 4 vCPUs (AMD EPYC), summing to 26 s.", "Together these used 94 vCPU-minutes."]}}